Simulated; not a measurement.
{"formula": "Ni2ZnIn", "space_group": "Fm-3m", "property": "relaxed structure and formation energy", "method": {"name": "r²SCAN", "program": "dft", "known_error": "On alloys and other crystals with few anions or none in our tests, it missed measured formation enthalpies by 0.05 eV per atom and volumes by 1.5% on average. Its competing phases and elements may have used any of our builds. Put on one zero, their energies agreed within 0.13 meV per atom in nine of ten, but about one magnetic run in fifty ended in another state."}, "notes": ["A learned potential took the relaxation's first steps, and DFT finished it. No distortion of lower symmetry was looked for, except any that an order of spins or orbitals brings, so the crystal may be unstable against one.", "The hull is built from a list of measured and predicted phases of these elements, in the same method. Most of those were relaxed by a learned potential and then loosely by DFT, which in a few left the potential's cell as it was.", "In our tests the cohesive energies of 22 transition metals missed by 0.4 eV per atom on average, and a compound carries its elements' errors in proportion.", "The states at the Fermi level are averaged over about 0.1 eV.", "The formation energy is relative to ferromagnetic fcc Ni, hcp Zn and tetragonal In.", "Our list of phases has no other structure of this formula, so none was compared."], "values": {"formation_energy_eV_per_atom": -0.156, "energy_above_hull_meV_per_atom": 82, "cohesive_energy_eV_per_atom": 3.45, "band_gap_eV": 0.0, "states_at_fermi_level_per_eV_per_atom": 0.51, "unenhanced_sommerfeld_coefficient_mJ_per_K2_per_mol_of_atoms": 1.2, "density_g_per_cm3": 9.24, "volume_Å3_per_atom": 13.37, "magnetic_order": "none", "dimensions_of_bonding": 3, "is_polar": false, "nearest_neighbours_Å": {"Ni–In": 2.59, "Ni–Zn": 2.59}, "neighbours": {"Ni": "4 Zn at 2.59 Å, 4 In at 2.59 Å and 6 Ni at 2.99 Å", "Zn": "8 Ni at 2.59 Å and 6 In at 2.99 Å", "In": "8 Ni at 2.59 Å and 6 Zn at 2.99 Å"}, "lowest_mixture_of_other_formulas": [{"formula": "NiIn", "space_group": "P6/mmm", "share_of_atoms": 0.5, "formation_energy_eV_per_atom": -0.222, "structure_is_from": "the Materials Project"}, {"formula": "NiZn", "space_group": "P4/mmm", "share_of_atoms": 0.5, "formation_energy_eV_per_atom": -0.254, "structure_is_from": "the Materials Project"}], "energy_above_that_mixture_meV_per_atom": 82}, "structure": {"cell": {"a": 5.981}, "sites": [["Ni", "8c", 0.25, 0.25, 0.25], ["Zn", "4a", 0, 0, 0], ["In", "4b", 0.5, 0.5, 0.5]], "relaxed_in": "r²SCAN", "before_relaxation": {"source": "a calculated one from the Alexandria database", "space_group": "Fm-3m", "cell": {"a": 6.063}, "sites": [["Ni", "8c", 0.25, 0.25, 0.25], ["Zn", "4a", 0, 0, 0], ["In", "4b", 0.5, 0.5, 0.5]]}}, "notes_on_the_results": {"notes": ["The relaxed crystal is itself among the listed phases, one built by analogy with a form of MgNi₂In.", "No lower state came from starting with parallel or opposed spins. The first, coarse run had moments, which died in the relaxation."]}, "run_times": {"relaxation_and_ground_state": ["The learned potential PET-OMat, first guess at the structure, which DFT may not use (4 atoms): 8 s on 4 vCPUs (AMD EPYC).", "r²SCAN single point, 11 runs: from 5 s (4 atoms, 6×6×6 k-mesh, spin-polarised) to 17 s (8 atoms, 432 k-points, spin-polarised, light settings) on 4 vCPUs, summing to 1.7 min.", "r²SCAN relaxation, 3 runs (4 atoms): from 8 s (9×9×9 k-mesh, spin-polarised, 5 steps) to 11 s (16×16×16 k-mesh, 4 steps) on 4 vCPUs (AMD EPYC), summing to 29 s.", "r²SCAN single point with band energies (4 atoms, 9×9×9 k-mesh, bands at 145 k-points): 9 s on 4 vCPUs (AMD EPYC).", "Together these used 10 vCPU-minutes."]}}